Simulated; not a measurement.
{"formula": "HfTi2InN", "space_group": "P4/mmm", "property": "relaxed structure and formation energy", "method": {"name": "r²SCAN", "program": "dft", "known_error": "On compounds other than oxides and halides in our tests, it missed measured formation enthalpies by 0.06 eV per atom and volumes by 1.6% on average. Its competing phases and elements may have used any of our builds. Put on one zero, their energies agreed within 0.13 meV per atom in nine of ten, but about one magnetic run in fifty ended in another state."}, "notes": ["A learned potential took the relaxation's first steps, and DFT finished it. No distortion of lower symmetry was looked for, except any that an order of spins or orbitals brings, so the crystal may be unstable against one.", "The values with spin–orbit coupling rest on a further run, with no atom moved and the spins started along c. All the others leave it out.", "The hull is built from a list of measured and predicted phases of these elements, in the same method. Most of those were relaxed by a learned potential and then loosely by DFT, which in a few left the potential's cell as it was.", "In our tests the cohesive energies of 22 transition metals missed by 0.4 eV per atom on average, and a compound carries its elements' errors in proportion.", "The states at the Fermi level are averaged over about 0.1 eV.", "Our list of phases has no other structure of this formula, so none was compared."], "caution": "Some of these results are doubtful; see the notes after them.", "values": {"formation_energy_eV_per_atom": -0.939, "energy_above_hull_meV_per_atom": 51, "cohesive_energy_eV_per_atom": 5.52, "band_gap_eV": 0.0, "states_at_fermi_level_per_eV_per_atom": 0.49, "unenhanced_sommerfeld_coefficient_mJ_per_K2_per_mol_of_atoms": 1.15, "density_g_per_cm3": 8.52, "volume_Å3_per_atom": 15.72, "magnetic_order": "antiferromagnetic", "kind_of_order_is_decided_in_this_method": true, "net_moment_μB_per_formula_unit": 0.0, "formation_energy_with_spin_orbit_eV_per_atom": -0.941, "band_gap_with_spin_orbit_eV": 0.0, "states_at_fermi_level_with_spin_orbit_per_eV_per_atom": 0.49, "dimensions_of_bonding": 3, "is_polar": false, "nearest_neighbours_Å": {"Ti–N": 2.09, "Hf–N": 2.26, "Hf–In": 2.95}, "neighbours": {"Hf": "2 N at 2.26 Å (180° apart), 4 In at 2.95 Å and 8 Ti at 3.07 Å", "Ti": "2 N at 2.09 Å (180° apart), 4 Ti at 2.95 Å, 4 Hf at 3.07 Å and 4 In at 3.07 Å", "In": "4 Hf at 2.95 Å and 8 Ti at 3.07 Å [cuboctahedron]", "N": "4 Ti at 2.09 Å and 2 Hf at 2.26 Å [NTi₄Hf₂ octahedron]"}, "lowest_mixture_of_other_formulas": [{"formula": "Ti3InN", "space_group": "Cmcm", "share_of_atoms": 0.667, "formation_energy_eV_per_atom": -1.004, "structure_is_from": "OQMD"}, {"formula": "Hf3InN", "space_group": "Cmcm", "share_of_atoms": 0.333, "formation_energy_eV_per_atom": -0.962, "structure_is_by_analogy": true}], "energy_above_that_mixture_meV_per_atom": 51}, "structure": {"cell": {"a": 4.171, "c": 4.517}, "sites": [["Hf", "1a", 0, 0, 0], ["Ti", "2e", 0, 0.5, 0.5], ["In", "1c", 0.5, 0.5, 0], ["N", "1b", 0, 0, 0.5]], "relaxed_in": "r²SCAN", "before_relaxation": {"source": "a calculated one from the Alexandria database", "space_group": "P4/mmm", "cell": {"a": 4.184, "c": 4.532}, "sites": [["Hf", "1a", 0, 0, 0], ["Ti", "2e", 0, 0.5, 0.5], ["In", "1c", 0.5, 0.5, 0], ["N", "1b", 0, 0, 0.5]]}}, "notes_on_the_results": {"notes": ["The formation energy is relative to hcp Hf, ω-Ti (lower in r²SCAN than its usual form), tetragonal In and N₂ molecules.", "DFT often gives a metal weak moments that the real one lacks, so this one's may not be real."]}, "run_times": {"relaxation_and_ground_state": ["The learned potential PET-MAD, first guess at the structure, which DFT may not use (5 atoms): 11 s on 4 vCPUs (AMD EPYC).", "r²SCAN single point, 14 runs: from 5 s (5 atoms, 392 k-points, light settings) to 40 s (10 atoms, 196 k-points, spin-polarised, light settings) on 4 vCPUs (AMD EPYC), summing to 4.0 min.", "r²SCAN single point (10 atoms, 576 k-points, spin-polarised): 20 s on 16 vCPUs (Intel Xeon).", "r²SCAN relaxation, 2 runs (5 atoms, 490 k-points): 11 s (5 steps) and 14 s (spin-polarised, 4 steps) on 4 vCPUs (AMD EPYC).", "r²SCAN relaxation, 5 runs (spin-polarised): from 14 s (5 atoms, 1,152 k-points, 6 steps) to 30 s (10 atoms, 576 k-points, 5 steps) on 16 vCPUs, summing to 98 s.", "r²SCAN single point with band energies (10 atoms, 576 k-points, bands at 255 k-points, spin-polarised): 25 s on 16 vCPUs (AMD EPYC).", "r²SCAN single point with density of states (10 atoms, 128 k-points, 1,024-point k-mesh for the density of states, spin-polarised): 18 s on 16 vCPUs (AMD EPYC).", "r²SCAN+SOC single point with density of states (10 atoms, 128 k-points, 1,024-point k-mesh for the density of states): 49 s on 16 vCPUs (AMD EPYC).", "Together these used 74 vCPU-minutes."]}}